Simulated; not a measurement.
{"formula": "Ba4SrS5", "space_group": "Immm", "property": "orbital make-up of the electronic states", "method": {"name": "r²SCAN+rVV10, with Löwdin's projections of the states", "program": "our DFT code", "known_error": "In our tests on 61 crystals, our DFT code and VASP agreed within 0.05 eV on a centre and 1 point on a share nine times in ten, but another choice of orbitals often changes a share by 10 to 60% of itself, and typically moves a centre by 0.1 eV, or by 0.3 for an early metal's d and 0.7 for a metal's p."}, "notes": ["Our DFT code projects the states on free atoms' orbitals, made orthogonal by Löwdin's method, and our own script averages over energy, so counts and shares are approximate.", "A shell's centre is the mean energy of the middle 80% of its filled states, over all its element's atoms, and its marks are the means around their 10% and 90% points. Its count includes its share of the bonds, so a formally empty shell has one too.", "Energies are from the valence-band top, and states are counted down to −17 eV. A shell may have gaps between its marks, so its centre is a mean and needn't be a level. Weight in a distant band can pull a mark far out, and the centre too.", "The shares of the highest filled and the lowest empty state are means over any states that are degenerate with them. Those within 0.3 eV can differ, since a flatter band nearby can outweigh that state.", "The rest of the states lies in shells that aren't named, such as most elements' outer s, or in no orbital, as between the atoms. Most metals' empty p shells aren't projected on, so their neighbours' counts and shares take in part of that weight.", "The empty d shells of Ba and Sr are projected on for the shares, and not for the counts.", "The d shells of Ba and Sr are wide enough to take in part of the neighbours' states, so their weight in the filled states can be too high.", "These states are calculated without spin–orbit coupling, which would split Ba 5p.", "The remaining notes are on the crystal's structure and ground state.", "The gap in r²SCAN+rVV10 is typically 20 to 30% too narrow, by our tests."], "structure": {"cell": {"a": 4.46, "b": 6.33, "c": 22.366}, "sites": [["Ba", "4i", 0, 0, 0.1976], ["Ba", "4i", 0, 0, 0.4012], ["Sr", "2a", 0, 0, 0], ["S", "2d", 0.5, 0, 0.5], ["S", "4j", 0.5, 0, 0.094], ["S", "4j", 0.5, 0, 0.2988]], "relaxed_in": "r²SCAN+rVV10", "starting_structure": "a calculated one from the Alexandria database"}, "values": {"filled_shells": {"Ba 5p": {"electrons_per_atom": 6.0, "centre_eV": -11.49, "lower_mark_eV": -12.2, "upper_mark_eV": -10.2}, "S 3p": {"electrons_per_atom": 5.5, "centre_eV": -0.81, "lower_mark_eV": -1.5, "upper_mark_eV": -0.3}}, "shares_within_0.3_eV_of_the_valence_band_top_percent": {"S 3p": 90, "Ba 5d": 5, "Sr 4d": 1, "the rest": 4}, "shares_within_0.3_eV_of_the_conduction_band_bottom_percent": {"Ba 5d": 83, "Sr 4d": 12, "S 3p": 2, "the rest": 2}, "shares_of_the_highest_filled_state_percent": {"S 3p": 97, "the rest": 3}, "shares_of_the_lowest_empty_state_percent": {"Ba 5d": 85, "Sr 4d": 13, "the rest": 2}}, "ground_state": {"method": "r²SCAN+rVV10", "program": "our DFT code", "energy_above_hull_meV_per_atom": 12, "magnetic_order": "none"}, "notes_on_the_results": {"notes": ["The highest energy at which Ba 5p holds most of the states is −11.21 eV, and the next band begins 0.40 eV above that."]}, "run_times": {"this_property": ["Our DFT code, r²SCAN+rVV10 single point with density of states, 2 runs (10 atoms, 6×6×6 k-mesh, 13×13×13 k-mesh for the density of states): 38 to 47 s each on 16 vCPUs (AMD EPYC).", "Of these, the runs added for the analysis of the shells (methods run: r²SCAN+rVV10) used 13 vCPU-minutes.", "Of these, the runs added for the analysis of the band edges (methods run: r²SCAN+rVV10) used 10 vCPU-minutes.", "A calculation may also rest on runs that weren't added for it."]}}